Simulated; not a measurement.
{"material": "amorphous Si₇₆Al₂₄ oxynitride with 43% N", "family": "silicate glasses and oxynitrides", "design": {"base": "Si", "second": "Al", "second_percent": 24, "third": null, "third_percent": 0, "fourth": null, "fourth_percent": 0, "nitrogen": 43}, "nominal_atomic_percent": {"Al": 9.42, "N": 26.12, "O": 34.62, "Si": 29.84}, "method": "One cell of this glass, which learned potentials quenched from the melt and DFT then relaxed. One cell's values scatter about the glass's. Springs kept the hot anions from pairing. So fast a quench leaves more disorder than a real glass has, and the composition may really crystallise or unmix. VASP then calculated the cells in r²SCAN+rVV10 at one k-point, without spin. A cell counts as relaxed if no force is over 0.15 eV/Å. A learned potential proposes how the ions follow a strain or a field, and directions in which it slides are pinned. That can leave one cell's modulus a fifth too high. The moduli are Voigt's averages, an upper bound. Neighbours are counted within 1.32 times the cation's usual distance to its three nearest anions, and their means are over the cations. The mean bond length averages each kind of bond's median. The formation energy is from the elements' crystals and molecules, whose runs had their own cutoff and k-meshes, with no correction. The electrons' responses are plain r²SCAN's. The spectrum is of independent electrons on a finer mesh, with the empty bands raised by HSE06's shift. Tauc's line is fitted where α is 30,000 to 200,000 per cm, and no gap is given where it ends well below the cells' lowest transitions. The index is at 633 nm, from ε∞ in a finite field, with that spectrum's dispersion.", "check_against_measurements": {"summary": "Against measurements on dense films and bulk glasses of oxides and oxynitrides, this method's mean error, and its root-mean-square error in a change, were: density 1% low and 5% (45 cases); Young's modulus 18% low and 21% (29 cases); index 1% high and 3% (34 cases); dielectric constant κ 3% low and 37% (76 cases); Tauc gap 13% low and 23% (31 cases, and 1 with no value). Over amorphous materials of all sorts, they were 1% high and 2% for 50 bond lengths, and 1% high and 13% for 53 coordination numbers. No formation energy or thermal conductivity was compared.", "properties": {"density": {"bar": "met", "least_change_taken_as_resolved": "12%"}, "Young's modulus": {"bar": "missed, with an error in a change of 21% (23% among films), against a bar of 11% and 64% for predicting no change", "least_change_taken_as_resolved": "26%"}, "refractive index": {"bar": "missed, with an error in a change of 4.1% among films, against a bar of 3.5% and 19% for predicting no change", "least_change_taken_as_resolved": "7%"}, "dielectric constant κ": {"bar": "missed, with an error in a change of 37% (45% among films), against a bar of 15% and 90% for predicting no change", "least_change_taken_as_resolved": "45%"}, "Tauc gap": {"bar": "missed, with an error in a change of 23%, against a bar of 9% and 39% for predicting no change", "least_change_taken_as_resolved": "26%"}, "mean bond length": {"bar": "missed, with an error in a change of 2.7% among films, against a bar of 2% and 22% for predicting no change", "least_change_taken_as_resolved": "4%"}, "mean coordination number": {"bar": "missed, with an error in a change of 13% (15% among films), against a bar of 10% and 69% for predicting no change", "least_change_taken_as_resolved": "17%"}}}, "atoms_in_the_cell": {"Al": 9, "N": 27, "O": 35, "Si": 31}, "density_g_per_cm3": 2.818, "youngs_modulus_gpa": 148.383, "mean_coordination": 4.125, "mean_bond_length_angstrom": 1.736, "formation_energy_ev_per_atom": -2.062, "static_dielectric_constant": 7.063, "refractive_index": 1.77, "tauc_gap_ev": 5.116, "bulk_modulus_gpa": 97.766, "shear_modulus_gpa": 59.494, "electronic_dielectric_constant": 3.069, "hse06_gap_between_levels_at_gamma_ev": 4.648, "failures": [], "structure_from_the_learned_potential": {"cubic_cell_side_angstrom": 10.688, "positions_angstrom": {"Al": [[0.46, 5.99, 5.421], [2.125, 4.152, 1.621], [7.125, 4.705, 4.065], [7.108, 5.437, 9.153], [3.121, 1.448, 3.701], [6.992, 8.693, 4.786], [10.073, 5.192, 10.516], [0.044, 0.763, 4.917], [10.128, 8.638, 3.678]], "N": [[8.182, 6.874, 8.486], [3.645, 5.355, 5.812], [7.813, 8.206, 0.894], [7.279, 0.076, 1.915], [0.18, 6.03, 8.978], [5.273, 2.025, 1.166], [2.87, 8.59, 1.184], [1.941, 0.411, 2.672], [5.859, 0.675, 9.863], [4.096, 6.708, 3.309], [2.63, 9.794, 6.301], [7.492, 3.806, 8.421], [8.38, 8.752, 3.693], [9.843, 3.46, 10.092], [2.497, 4.281, 8.237], [9.89, 6.33, 1.28], [4.235, 1.252, 5.166], [6.187, 8.55, 9.175], [2.918, 6.585, 9.982], [6.862, 1.584, 6.646], [10.442, 1.898, 3.439], [1.242, 1.702, 9.257], [5.416, 6.891, 0.9], [5.121, 10.281, 7.243], [0.06, 0.713, 0.515], [3.068, 0.329, 0.15], [7.783, 10.014, 7.97]], "O": [[6.085, 6.34, 4.475], [0.515, 4.426, 2.662], [5.389, 9.455, 0.917], [3.518, 8.682, 8.659], [5.03, 3.514, 7.369], [2.222, 8.463, 3.727], [5.861, 4.011, 2.988], [9.464, 0.709, 6.06], [1.862, 6.258, 2.108], [7.286, 6.134, 2.515], [0.347, 9.602, 4.874], [7.84, 2.192, 0.125], [3.777, 2.618, 9.73], [4.312, 10.622, 2.721], [6.288, 10.331, 4.689], [1.337, 4.696, 0.044], [10.093, 9.421, 2.081], [8.953, 1.598, 8.439], [1.228, 2.631, 1.214], [5.927, 8.476, 3.175], [4.397, 7.88, 6.007], [5.344, 5.476, 9.36], [0.322, 4.266, 5.098], [8.021, 5.468, 10.683], [6.978, 4.165, 5.715], [3.014, 1.652, 7.473], [7.084, 8.032, 6.37], [10.667, 6.859, 3.837], [1.488, 7.333, 5.945], [3.955, 4.585, 1.002], [3.3, 3.054, 2.765], [8.767, 4.166, 3.649], [9.77, 6.349, 6.38], [1.364, 9.302, 9.787], [1.712, 1.373, 5.188]], "Si": [[8.439, 9.376, 2.082], [6.168, 10.229, 8.64], [4.78, 3.401, 2.029], [5.804, 9.966, 2.452], [8.442, 2.786, 9.4], [3.957, 9.032, 7.119], [6.234, 8.281, 0.172], [0.269, 2.317, 10.515], [2.555, 2.581, 8.674], [0.268, 6.045, 2.461], [6.733, 1.184, 0.649], [2.917, 0.803, 6.136], [4.433, 5.889, 10.625], [9.665, 6.429, 7.927], [4.406, 1.354, 10.494], [1.422, 0.21, 10.193], [8.334, 0.763, 7.191], [0.603, 1.248, 2.089], [8.221, 6.564, 1.211], [1.774, 5.464, 9.332], [2.835, 7.527, 2.547], [7.427, 8.301, 7.913], [1.744, 8.768, 5.282], [10.238, 3.577, 3.826], [5.725, 6.843, 2.708], [5.653, 0.587, 5.862], [3.823, 4.521, 7.151], [6.645, 3.28, 6.991], [3.027, 10.245, 1.681], [4.481, 6.53, 5.027], [2.698, 8.331, 10.058]]}}, "structure_relaxed_by_dft": {"cubic_cell_side_angstrom": 10.653, "positions_angstrom": {"Al": [[0.462, 5.954, 5.413], [2.106, 4.13, 1.607], [7.114, 4.73, 4.032], [7.069, 5.418, 9.123], [3.127, 1.418, 3.665], [6.926, 8.552, 4.755], [10.046, 5.184, 10.475], [0.065, 0.751, 4.894], [10.088, 8.596, 3.694]], "N": [[8.15, 6.856, 8.477], [3.623, 5.29, 5.749], [7.782, 8.208, 0.909], [7.274, 0.107, 1.959], [0.181, 6.018, 8.929], [5.248, 2.024, 1.177], [2.871, 8.546, 1.177], [1.924, 0.393, 2.651], [5.845, 0.703, 9.825], [4.084, 6.634, 3.284], [2.642, 9.765, 6.274], [7.475, 3.798, 8.377], [8.34, 8.691, 3.697], [9.804, 3.46, 10.056], [2.482, 4.259, 8.186], [9.861, 6.326, 1.268], [4.242, 1.279, 5.143], [6.167, 8.559, 9.175], [2.906, 6.565, 9.935], [6.873, 1.567, 6.586], [10.392, 1.876, 3.427], [1.226, 1.689, 9.207], [5.385, 6.896, 0.889], [5.135, 10.241, 7.184], [0.039, 0.703, 0.493], [3.052, 0.313, 0.134], [7.776, 9.981, 7.95]], "O": [[6.089, 6.353, 4.481], [0.514, 4.402, 2.661], [5.381, 9.494, 0.992], [3.52, 8.668, 8.631], [5.031, 3.478, 7.323], [2.249, 8.419, 3.728], [5.833, 4.026, 2.989], [9.485, 0.714, 6.069], [1.854, 6.22, 2.085], [7.256, 6.111, 2.5], [0.356, 9.557, 4.872], [7.808, 2.203, 0.146], [3.741, 2.628, 9.72], [4.277, 10.63, 2.755], [6.225, 10.265, 4.577], [1.334, 4.674, 0.029], [10.066, 9.433, 2.121], [8.915, 1.585, 8.437], [1.207, 2.611, 1.209], [5.881, 8.428, 3.169], [4.376, 7.832, 5.979], [5.316, 5.465, 9.305], [0.322, 4.228, 5.101], [7.973, 5.451, 10.653], [6.969, 4.17, 5.677], [3.045, 1.627, 7.464], [7.035, 8.013, 6.377], [10.644, 6.83, 3.834], [1.482, 7.296, 5.952], [3.95, 4.58, 0.987], [3.275, 3.056, 2.749], [8.748, 4.184, 3.623], [9.711, 6.322, 6.342], [1.342, 9.255, 9.737], [1.725, 1.366, 5.159]], "Si": [[8.408, 9.365, 2.104], [6.154, 10.222, 8.605], [4.756, 3.412, 2.024], [5.804, 9.991, 2.591], [8.406, 2.788, 9.378], [3.96, 8.999, 7.088], [6.193, 8.314, 0.212], [0.254, 2.305, 10.467], [2.537, 2.568, 8.639], [0.263, 6.018, 2.452], [6.711, 1.185, 0.677], [2.933, 0.809, 6.111], [4.415, 5.886, 10.575], [9.618, 6.404, 7.892], [4.383, 1.357, 10.466], [1.394, 0.201, 10.14], [8.333, 0.752, 7.174], [0.578, 1.211, 2.074], [8.193, 6.564, 1.199], [1.769, 5.441, 9.283], [2.834, 7.481, 2.533], [7.393, 8.277, 7.916], [1.754, 8.727, 5.274], [10.203, 3.551, 3.814], [5.693, 6.814, 2.677], [5.65, 0.586, 5.805], [3.811, 4.468, 7.097], [6.647, 3.266, 6.943], [3.029, 10.201, 1.673], [4.464, 6.482, 5.0], [2.688, 8.302, 10.025]]}}, "run_times": ["melt and quench on the learned potential PET-MAD-S 1.6 (with VASP's single points, to correct its pressure), 6 runs (97 to 102 atoms): 5,869 to 8,465 s each on 4 vCPUs (AMD EPYC).", "r²SCAN+rVV10 relaxation in VASP, 6 runs (97 to 102 atoms): 220 to 381 s each on 16 vCPUs (AMD EPYC, Intel Xeon).", "r²SCAN response to a field in VASP, 4 runs (97 to 102 atoms): 423 to 864 s each on 16 vCPUs (AMD EPYC, Intel Xeon).", "r²SCAN+rVV10 force constants in VASP, 4 runs (97 to 102 atoms): 305 to 631 s each on 16 vCPUs (AMD EPYC).", "r²SCAN+rVV10 elastic constants in VASP, 6 runs (97 to 102 atoms): 523 to 1,000 s each on 16 vCPUs (AMD EPYC, Intel Xeon).", "HSE06 levels in VASP, 4 runs (97 to 102 atoms): 66 to 94 s each on 16 vCPUs (AMD EPYC, Intel Xeon).", "r²SCAN optical spectrum in VASP, 4 runs (97 to 102 atoms): 380 to 1,043 s each on 16 vCPUs (AMD EPYC)."]}